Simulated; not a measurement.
{"material": "amorphous Al₇₉Sr₂₁ oxide", "nominal_atomic_percent": {"Al": 32.99, "O": 58.25, "Sr": 8.77}, "how_its_cells_were_made": "The learned potential PET-MAD-S 1.6 cooled 6 melts of about 102 atoms (starting temperature 3500 to 3700 K) at 77 to 82 K/ps, with its pressure corrected to DFT's, to 45% of their starting temperature, and then to 300 K in a few ps. VASP, in r²SCAN+rVV10 without spin, then relaxed each glass's atoms and volume at 0 K. Springs kept the hot anions from pairing. So fast a quench leaves more disorder than a real glass has, and the composition may really crystallise or unmix.", "cell": "Number 6 of 6. One cell's values scatter about the glass's.", "atoms_in_the_cell": {"Al": 34, "O": 60, "Sr": 9}, "structure": {"method": "A learned potential's quench, last relaxed in r²SCAN+rVV10 by our DFT code.", "cubic_cell_side_angstrom": 10.846, "positions_angstrom": {"Al": [[6.78, 5.14, 1.52], [2.06, 3.44, 3.08], [1.05, 3.48, 10.66], [5.01, 0.31, 1.73], [4.26, 5.78, 3.41], [2.65, 8.39, 4.2], [3.63, 4.02, 5.78], [0.83, 8.27, 6.45], [2.67, 10.63, 10.3], [3.55, 9.79, 6.75], [0.45, 9.32, 0.95], [0.08, 10.2, 4.15], [4.08, 7.57, 9.64], [8.96, 7.9, 8.12], [1.55, 8.59, 8.99], [2.12, 0.53, 2.39], [9.86, 4.5, 1.87], [8.62, 7.84, 1.87], [4.83, 0.71, 8.68], [8.68, 0.96, 5.61], [6.32, 9.47, 8.86], [9.81, 5.04, 9.28], [10.29, 2.21, 3.19], [2.07, 5.33, 8.59], [3.63, 6.68, 6.56], [8.76, 3.48, 7.06], [0.02, 7.41, 3.49], [3.96, 1.29, 4.55], [6.09, 8.13, 0.7], [8.65, 9.62, 10.61], [8.86, 8.48, 5.22], [6.1, 2.29, 6.56], [3.57, 8.52, 1.74], [10.47, 1.26, 0.38]], "O": [[3.11, 4.7, 7.29], [3.37, 9.16, 9.66], [9.79, 2.44, 1.51], [8.9, 1.81, 4.11], [0.62, 0.94, 3.68], [1.66, 6.97, 3.69], [6.0, 0.05, 9.83], [4.08, 7.55, 3.22], [9.13, 0.41, 10.61], [4.52, 6.85, 8.05], [8.05, 8.07, 3.7], [7.18, 6.83, 1.33], [3.15, 4.76, 2.55], [1.27, 9.3, 5.06], [2.42, 4.39, 10.05], [0.42, 2.07, 9.89], [4.79, 2.7, 5.38], [6.22, 4.41, 0.06], [8.65, 3.8, 8.8], [0.4, 4.88, 8.31], [3.34, 0.42, 0.97], [9.5, 1.85, 6.87], [7.05, 3.73, 6.5], [8.8, 6.46, 9.06], [0.99, 9.93, 10.01], [7.99, 7.9, 6.6], [9.46, 10.18, 5.24], [6.96, 0.93, 5.83], [9.84, 8.46, 0.44], [10.33, 7.5, 5.21], [8.17, 4.38, 2.3], [2.25, 3.55, 4.88], [5.14, 9.39, 1.62], [10.69, 8.29, 7.95], [10.53, 4.71, 0.15], [9.93, 6.43, 2.36], [1.98, 9.44, 7.47], [3.83, 8.38, 5.66], [7.57, 9.18, 1.05], [2.82, 9.79, 3.06], [1.89, 6.89, 6.63], [0.7, 0.2, 1.31], [1.92, 8.41, 1.11], [3.34, 0.43, 5.9], [4.3, 7.22, 0.59], [1.68, 2.96, 1.36], [0.15, 3.89, 3.23], [5.89, 1.72, 1.28], [5.57, 2.19, 8.19], [10.58, 9.05, 2.83], [5.92, 8.04, 9.77], [5.79, 5.04, 2.99], [4.28, 5.62, 5.21], [2.19, 6.95, 9.4], [3.03, 1.86, 3.17], [3.15, 0.96, 9.09], [5.1, 10.04, 7.63], [5.19, 0.49, 3.53], [8.11, 9.25, 8.94], [9.34, 4.69, 6.0]], "Sr": [[6.55, 5.4, 8.72], [6.75, 2.5, 3.36], [4.1, 3.22, 0.58], [0.94, 1.05, 7.79], [7.4, 2.12, 10.27], [7.67, 5.58, 4.74], [1.81, 6.1, 1.01], [0.64, 5.1, 5.66], [5.83, 9.19, 4.23]]}}, "density": {"method": "The volume that VASP's r²SCAN+rVV10 gave after the learned potential's quench.", "known_error": "It was 4% from the measured density (root mean square) in 45 oxide glasses and dense films.", "g_per_cm3": 3.47}, "thermal_conductivity": {"method": "Calculated by the harmonic theory of Allen and Feldman, in r²SCAN+rVV10 without spin, by our plane-wave PAW DFT code. That relaxed the cell's atoms again at its volume, to 0.003 eV/Å, and found its force constants by perturbation theory, at 500 eV and Γ. They were interpolated to 4×4×4 wavevectors, with the long-ranged forces of the Born charges. A mode's diffusivity sums its couplings to the others by the heat flux, and we gave that sum's delta function a Gaussian's standard deviation of 1.3 meV, which is four spacings of the lower half of the modes. The modes have Bose–Einstein statistics, and the structure is frozen at every temperature. Anharmonicity, the long free paths of sound waves, any electrons' heat and a film's interfaces are left out.", "known_error": "It usually reads low, and it failed its check on films. For about 55 bulk oxide glasses at room temperature, it gave a median 0.8 of the measured value, and 0.65 to 1.1 for eight in ten. About a quarter of those were measured as diffusivities, which we multiplied by our own heat capacities. For 19 oxide and nitride films the median was 0.8 too, but that range was 0.5 to 1.6, and it predicted the changes between one laboratory's films no better than assuming none. In–Zn and In–Ga–Zn oxides read 0.45 to 0.75, and no oxide of Hf or Zr could be checked. Other temperatures are nearly unchecked, and the cold values can be much lower still, as Si₃N₄'s was at 100 K.", "at_300_k_w_per_m_k": 1.04, "along_x_y_and_z_at_300_k_w_per_m_k": [1.03, 0.968, 1.12], "by_temperature_w_per_m_k": {"100 K": 0.449, "150 K": 0.668, "200 K": 0.833, "250 K": 0.953, "300 K": 1.04, "400 K": 1.16, "500 K": 1.22, "600 K": 1.26}}, "dielectric_response": {"method": "Perturbation theory in r²SCAN+rVV10 by our DFT code, on a shifted 2×2×2 mesh, with the ions' part from the harmonic modes at Γ. One soft mode can dominate that part in a cell.", "known_error": "These weren't themselves checked against measurements. In 356 oxide cells both constants were a median 2% above those of a method in VASP, whose static constant erred by about 25% against measured oxides. That one was 1.6 to 1.8 times too high for five of nine films with much La or Zr, and only 0.4 to 0.6 of the four highest measured constants, those of Nb₂O₅, SrTa₂O₆, LaLuO₃ and a bismuth borate.", "electronic_dielectric_constant": 2.84, "static_dielectric_constant": 11.0, "mean_born_charges_e": {"Al": 2.64, "O": -1.87, "Sr": 2.46}}, "run_times": ["r²SCAN+rVV10 relaxation, perturbation theory with a field and Allen–Feldman sums in our DFT code (103 atoms): 360 s on 16 vCPUs (AMD EPYC)."]}